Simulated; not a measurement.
{"property": "binding energies and charge levels of a defect pair", "host": "In₀.₅Ga₀.₅As, with In and Ga in alternate (001) planes (the real alloy is mostly random)", "formula": "InGaAs2", "space_group": "P-4m2", "defect": "Si on a site of Ga next to Si on a site of Ga", "symbol": "Si_Ga–Si_Ga", "method": "The defects' values and the gaps are calculated by DFT, and not measured. The main ones are the hybrid HSE06's, with r²SCAN's beside them where those were obtained. The program is the DFT code, a plane-wave PAW code, at 420 eV, with one mean-value k-point in each supercell. In every functional the cell is held at r²SCAN's lattice, and the host's sites and the distances between them are r²SCAN's. At each charge r²SCAN relaxed many starts in the small cell (sites, bonds made or broken, spins and random moves), and the best of those in the main cell. HSE06 then relaxed the best few at the charges that might be stable, with further starts where a carrier might settle on one atom. In the main cell the lowest states' energies add r²SCAN's change from that k-point to a 2×2×2 mesh. Charged cells have Kumagai and Oba's correction (Phys. Rev. B 89, 195205), by our own code, with the static permittivity. Band edges are the perfect crystal's in the same functional, a hybrid's from a coarse mesh plus r²SCAN's change to a fine one, and they aren't shifted to the measured gap. As a check of the size, r²SCAN's lowest structures were relaxed again in the large cell. There is no spin–orbit coupling, dispersion term or vibrational energy. Each run's spin is collinear and fixed. Open shells with no net spin were tried only on dangling bonds in a covalent crystal, or where some moments had turned over by themselves. Holes on separate anions were mostly tried only with parallel spins, so their net spin is undecided.", "known_error": "Against 60 measured levels of pairs, most of them in Si and none a deep one in an oxide, this method's HSE06 missed by 0.09 eV on average and by at most 0.42, so close levels or spins may be in the wrong order, and 14 of the 60 came out metastable or at or beyond a band's edge. Against 18 measured binding energies HSE06 missed by 0.21 eV on average and by at most 0.74, nearly always binding too strongly. Other functionals' values weren't checked against measurements. Levels in wide-gap oxides and nitrides are probably less sure, since they move with the share of exact exchange. The large cell moved about 95% of r²SCAN's levels and bindings by 0.09 eV or less, though it tends to move a layered host's further. Searching 61 defects again, with three times the random moves, found a lower state in HSE06 for 5 of them, by 0.2 to 0.5 eV, and at 7 of 183 stable charges.", "definitions": "The two parts are nearest neighbours of their kinds of site, and an interstitial lies beside its partner or on an atom beside it. A binding energy is the separate parts' energy less the pair's, so it's positive where they attract. At a fixed charge the parts share it in the cheapest way that their counted states allow, which may leave a hole (h⁺) or an electron (e⁻) to the crystal. At a given Fermi level each has its own stable charge, and electrons come and go at that level. A neutral defect is the lowest of its neutral state and its charged ones with their carriers given to the crystal, at the band's edge or self-trapped. Each charge has the lowest sites, shape and spin that were found for it, so a level may join states on unlike sites. Levels are thermodynamic. Stable charges, structures and unlabelled values are HSE06's. A level at or just beyond an edge is of a localised state, and may lie inside the real gap, above all where HSE06's is too narrow. Another functional's values are for the same charges, from its own valence band, and may lie outside its own gap. They're left out where no such state was obtained in it, or its lowest isn't counted. A state isn't counted if a carrier has over 30% of its weight spread on the far half of the atoms, so shallow, hydrogen-like levels are missing, and such a donor or acceptor shows as charged across the gap. Nor is one in which the host breaks down at an extreme charge, by joining its anions with more holes than the parts bring or by further atoms leaving their sites, though most that have a milder charge's shape do count, as do most pairs with v_O at +2. Such states weren't searched in full. A state's energy is its cell's less the perfect cell's, with its electrons exchanged at the valence band's top and no reservoir for its atoms. Its nearest atoms are in Å from its middle. An atom's moment is the spin in its share of the cell, which can be a neighbour's dangling bond's. A small v is a vacancy.", "notes_with_values_in_HSE06_unless_they_name_another_method": ["Some of these results are doubtful; see the notes after them."], "band_gap_eV": {"HSE06": 0.63, "r2SCAN": 0.29}, "binding_energies": {"at_fixed_charge": [{"reaction": "Si_Ga(+1) + Si_Ga(+1) → Si_Ga–Si_Ga(+2)", "binding_eV": {"HSE06": -0.3, "r2SCAN": -0.29, "r2SCAN_in_the_large_cell": -0.29}}], "by_fermi_level_in_HSE06": [{"fermi_level": "the valence band's top", "reaction": "Si_Ga(+1) + Si_Ga(+1) → Si_Ga–Si_Ga(+2)", "binding_eV": {"HSE06": -0.3}}, {"fermi_level": "mid-gap", "reaction": "Si_Ga(+1) + Si_Ga(+1) → Si_Ga–Si_Ga(+2)", "binding_eV": {"HSE06": -0.3}}, {"fermi_level": "the conduction band's bottom", "reaction": "Si_Ga(+1) + Si_Ga(+1) → Si_Ga–Si_Ga(+2)", "binding_eV": {"HSE06": -0.3}}], "between_neutral_defects_in_HSE06": {"binding_eV": {"HSE06": -0.3}, "with_their_carriers_in_the_crystal": ["Si_Ga–Si_Ga(+2)", "Si_Ga(+1)"]}, "further_apart_in_r2SCAN": {"charge": 2, "about": "Some pairings beyond nearest neighbours, on the nearest pair's kinds of site, each relaxed once at its spin, with no search. A negative energy means that it's bound more strongly.", "pairings": [{"sites_apart_Å": 5.87, "energy_above_the_nearest_pair_eV": {"r2SCAN": -0.11}}, {"sites_apart_Å": 5.92, "energy_above_the_nearest_pair_eV": {"r2SCAN": -0.14}}]}}, "stable_charges_in_HSE06": [2], "charge_transition_levels": [], "parts_alone": {"Si_Ga": {"stable_charges_in_HSE06": [1], "charge_transition_levels": []}}, "states": [{"method": "HSE06, with r²SCAN's change to the finer mesh in its energy", "charge": 2, "stable_for_fermi_levels_eV": [0.0, 0.63], "net_spin_μB": 0, "structure": "One Si lies on a 4-fold site of Ga, with 4 As at 2.40 to 2.45 Å. One Si lies on a 4-fold site of Ga, with 4 As at 2.40 to 2.45 Å. Those two atoms are 4.11 Å apart.", "energy_eV": {"HSE06": 6295.45}, "of_which_Kumagai_Oba_correction_eV": 0.295, "nearest_atoms": ["Si -2.05 0.00 0.00", "Si 2.05 0.00 0.00", "As -2.08 -2.01 1.30", "As 2.08 -2.01 1.30", "As -2.08 2.01 1.31", "As 2.08 2.01 1.30", "As 4.04 0.00 -1.36", "As -4.04 0.00 -1.36", "As 0.00 0.00 -1.35"]}, {"method": "HSE06, with r²SCAN's change to the finer mesh in its energy", "charge": 1, "stable_for_fermi_levels_eV": null, "net_spin_μB": 1, "structure": "One Si lies on a 4-fold site of Ga, with 4 As at 2.41 to 2.45 Å. One Si lies on a 4-fold site of Ga, with 4 As at 2.41 to 2.45 Å. Those two atoms are 4.25 Å apart. Its largest moments, in μB, are 0.14 on Si and 0.14 on Si.", "energy_eV": {"HSE06": 6296.482}, "of_which_Kumagai_Oba_correction_eV": 0.076}], "search": {"charges_tried": [0, 1, 2, 3, 4], "r2SCAN_relaxations_in_the_small_cell": 167, "r2SCAN_relaxations_in_the_main_cell": 10, "HSE06_relaxations": 2}, "host_crystal": {"lattice": "relaxed in r²SCAN", "primitive_cell_Å": ["4.1527 0.0000 0.0000", "0.0000 4.1527 0.0000", "0.0000 0.0000 5.9236"], "atoms_Å": ["In 0.0000 0.0000 0.0000", "Ga 2.0764 2.0764 2.9618", "As 0.0000 2.0764 1.5987", "As 2.0764 0.0000 4.3249"], "static_permittivity_in_r2SCAN_xx_yy_zz": [13.7, 13.7, 13.3], "supercells": {"small": {"atoms": 64, "nearest_image_Å": 11.7}, "main": {"atoms": 216, "nearest_image_Å": 17.6, "matrix": [[3, -3, 0], [3, 3, 0], [0, 0, 3]], "k_point": [0.23, -0.23, -0.25]}, "large": {"atoms": 408, "nearest_image_Å": 24.2}}}, "notes_on_the_results": {"notes_with_values_in_HSE06_unless_they_name_another_method": ["Si_Ga–Si_Ga(+2) is metastable: in r²SCAN the same atoms are 0.35 eV lower as another defect, which isn't counted and wasn't itself searched. There: One In lies on a 4-fold site of Ga, with 4 As at 2.61 to 2.68 Å. One Si lies on a 4-fold site of Ga, with 4 As at 2.39 to 2.41 Å. One Si lies on a 4-fold site of In, with 4 As at 2.40 to 2.41 Å."]}, "run_times": ["search of many r²SCAN relaxations, four at a time, in the small cell, 7 runs (64 atoms): 922 to 2,139 s each on 16 vCPUs (AMD EPYC, Intel Xeon).", "r²SCAN relaxation, in the main cell, 13 runs: 7 to 13 s each on one H100.", "HSE06 band edges, in the primitive cell (4 atoms): 13 s on 32 vCPUs (AMD EPYC).", "r²SCAN band edges, in the primitive cell, 2 runs (4 atoms): 5 to 14 s each on 32 vCPUs (AMD EPYC).", "HSE06 relaxation, in the main cell, 3 runs: 20 to 43 s each on one H100.", "r²SCAN single point, in the main cell on 2×2×2 k-points, 8 runs: 11 to 23 s each on one H100.", "r²SCAN single point, in the main cell, 2 runs: 5 to 9 s each on one H100.", "r²SCAN relaxation, in the large cell, 2 runs: 15 to 18 s each on one H100."]}